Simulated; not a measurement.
{"formula": "C11H11N3O3", "space_group": "P2_1", "property": "effective masses", "method": {"name": "r²SCAN+rVV10 without spin–orbit coupling or phonons, as the bare bands' conductivity masses, averaged over each edge's carriers at 300 K", "program": "The DFT code and BoltzTraP2 26.3.1"}, "notes": ["A carrier's mass is the harmonic mean over directions.", "The distance to the next band is the least at one k-point, among the states within 0.1 eV of the edge.", "A density-of-states mass gives the effective density of states at 300 K, and can lie under the conductivity mass where a band isn't parabolic.", "Values are capped at 50 mₑ. A heavier mass is only rough, and the interpolation's noise can make it far too light.", "Coordinates of k are in the reciprocal axes of the conventional cell."], "caution": "The crystal's structure or ground state is in some doubt; see the notes after the results.", "values": {"electron_mass_mₑ": "over 50", "electron_masses_by_direction_mₑ": {"at 2° from c": 25, "along b": "over 50", "at 2° from the normal to the bc plane": "over 50"}, "electron_density_of_states_mass_mₑ": 25, "effective_density_of_conduction_states_at_300_K_per_cm3": 3.2e+21, "conduction_bottom_at": "near k = (0, 0.4, 0)", "distance_to_the_next_conduction_band_eV": 0.0, "hole_mass_mₑ": 22, "hole_masses_by_direction_mₑ": {"along b": 9.6, "at 11° from c": "over 50", "at 11° from the normal to the bc plane": "over 50"}, "hole_density_of_states_mass_mₑ": 15, "effective_density_of_valence_states_at_300_K_per_cm3": 1.4e+21, "valence_top_at": "zone-boundary point k = (0.5, 0, −0.5)", "distance_to_the_next_valence_band_eV": 0.01}, "structure": {"cell": {"a": 11.209, "b": 3.712, "c": 13.141, "beta": 112.87}, "sites": [["C", "2a", 0.0858, 0, 0.3661], ["C", "2a", 0.1297, 0.8406, 0.4686], ["C", "2a", 0.1544, 0.7286, 0.9915], ["C", "2a", 0.1739, 0.1074, 0.3188], ["C", "2a", 0.1756, 0.9818, 0.8382], ["C", "2a", 0.2624, 0.7929, 0.5277], ["C", "2a", 0.2861, 0.7802, 0.0578], ["C", "2a", 0.3059, 0.0502, 0.8982], ["C", "2a", 0.3077, 0.0562, 0.3801], ["C", "2a", 0.3515, 0.9055, 0.4838], ["C", "2a", 0.3613, 0.9538, 0.0082], ["H", "2a", -0.0169, 0.0435, 0.3215], ["H", "2a", 0.0284, 0.2802, 0.1758], ["H", "2a", 0.0627, 0.7544, 0.5048], ["H", "2a", 0.0902, 0.6023, 0.0251], ["H", "2a", 0.1287, 0.0525, 0.7519], ["H", "2a", 0.2777, 0.5473, 0.1957], ["H", "2a", 0.3612, 0.1815, 0.8572], ["H", "2a", 0.3752, 0.1365, 0.3435], ["H", "2a", 0.4266, 0.7376, 0.2138], ["H", "2a", 0.4538, 0.8695, 0.5314], ["H", "2a", 0.4623, 1.0123, 0.0573], ["O", "2a", 0.1364, 0.2562, 0.2206], ["O", "2a", 0.2268, 0.486, 0.6648], ["O", "2a", 0.4255, 0.5989, 0.6874], ["N", "2a", 0.1027, 0.827, 0.8857], ["N", "2a", 0.307, 0.6175, 0.6324], ["N", "2a", 0.3372, 0.6585, 0.163]], "relaxed_in": "r²SCAN+rVV10", "starting_structure": "a measured one from the Crystallography Open Database"}, "ground_state": {"method": "r²SCAN+rVV10", "program": "dft", "energy_above_hull_meV_per_atom": 308, "magnetic_order": "none"}, "notes_on_the_results": {"notes": ["The conduction band comes within 0.02 eV of its bottom at a point near k = (0.3, 0, −0.06) too.", "Electrons, whose edge lies at a point near k = (0, 0.4, 0): 24.8 mₑ at 2° from c, 140 along b and 310 at 2° from the normal to the bc plane, with a harmonic mean of 59. Their band comes within 0.02 eV of that edge at a point near k = (0.3, 0, −0.06), where the gap counts as direct. Their density-of-states mass, with all bands and valleys, is 25.4 mₑ. At the edge's own wavevector, the next band lies 0.02 eV higher. Among the states within 0.1 eV of the edge, that vertical distance falls to zero.", "The valence band comes within 0.02 eV of its top at a point near k = (0.3, 0, −0.06) too.", "Holes, whose edge lies at the zone-boundary point k = (0.5, 0, −0.5): 9.64 mₑ along b, 52 at 11° from c and 70 at 11° from the normal to the bc plane, with a harmonic mean of 21.8. Their band comes within 0.02 eV of that edge at a point near k = (0.3, 0, −0.06), where the gap counts as direct. Their density-of-states mass, with all bands and valleys, is 14.6 mₑ. At the edge's own wavevector, the next band lies 0.05 eV lower. Among the states within 0.1 eV of the edge, that vertical distance falls to about 0.01 eV.", "The remaining notes are on the crystal's structure and ground state.", "In our tests on crystals of molecules, so narrow a gap in r²SCAN+rVV10 was typically 25 to 40% narrower than HSE06's, which may itself be too narrow."], "on_the_method": {"known_error": "We have no test on crystals of molecules or on bands as narrow as its electrons' and holes', whose masses depend strongly on the functional, and whose real carriers often hop as small polarons."}}, "run_times": {"this_property": ["r²SCAN+rVV10 single point with band energies, 5 runs (56 atoms, 18 k-points): from 7 s (bands at 2 k-points) to 85 s (bands at 320 k-points) on 16 vCPUs, summing to 3.7 min.", "BoltzTraP2, band interpolation and Boltzmann transport (56 atoms, 4 bands, 116 irreducible k-points): 2 s on 4 vCPUs (Intel Xeon).", "Together these used 59 vCPU-minutes."]}}